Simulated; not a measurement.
{"formula": "YSc5N6", "space_group": "C2/m", "property": "point defect", "of": {"defect": "Mg on Y's site"}, "method": {"name": "HSE06 supercell at one k-point, with the atoms held where r²SCAN left them after a search in PBEsol, and corrected for its size", "program": "VASP 6.6.1, with our DFT code for the band gap and the permittivities, and pydefect 0.10.1 for the correction"}, "notes": ["Charges from +1 to −1 were calculated, in a supercell of 72 atoms whose images lie 9.7 Å apart. There, at one mean-value k-point, away from Γ, VASP relaxed nine defect structures with PBEsol, and then, with r²SCAN, the best at each charge that the defect held. A relaxation stops, often at its first step in the second functional, once it is predicted to gain under 4 meV more in the first or 8 meV in the second, and that gain is counted. One that runs out of steps may have up to 50 meV left. The size correction (after Kumagai and Oba) uses a static permittivity of 61 to 68 by axis.", "Only the nearest neighbours are listed, so longer bonds may be left out.", "A shallow level's depth isn't the hybrid's own, since the model takes its mass and permittivity from the study in r²SCAN."], "caution": "Some of these results are doubtful; see the notes after them.", "structure": {"cell": {"a": 5.6, "b": 9.701, "c": 5.595, "beta": 109.46}, "sites": [["Y", "2a", 0, 0, 0], ["Sc", "2d", 0, 0.5, 0.5], ["Sc", "4g", 0, 0.3337, 0], ["Sc", "4h", 0, 0.1689, 0.5], ["N", "4i", 0.2582, 0, 0.7446], ["N", "8j", 0.2434, 0.3284, 0.7453]], "relaxed_in": "r²SCAN", "starting_structure": "a calculated one from the Alexandria database"}, "values": {"host_band_gap_eV": 0.95, "stable_charges": [0, -1], "transition_levels": [{"charges": "0/-1", "above_valence_band_eV": 0.0, "below_conduction_band_eV": 0.95, "kind": "shallow acceptor"}]}, "ground_state": {"method": "r²SCAN", "program": "our DFT code", "energy_above_hull_meV_per_atom": 39, "magnetic_order": "none"}, "notes_on_the_results": {"notes": ["VASP then ran HSE06 on two of the defect's structures and on the perfect cell, with the atoms held. Those are the states that were stable in r²SCAN or might become so, and the hybrid hasn't tested any other charge. The valence-band top is the perfect cell's highest level, moved by r²SCAN's step from its k-point to the true top, and the gap of 1.0 eV is HSE06's by our DFT code.", "As the Fermi level rises through the gap, the defect's charge goes from 0 to −1. (0/−1) is shallow: no deeper state of its hole was found, and a hydrogen-like model with a calculated band mass of 0.45 free-electron masses binds it by under 0.01 eV. No positive state was found to be stable in the gap.", "Counting from the valence-band top, the study from r²SCAN's energies, in the same gap, has (0/−1) shallow, under 0.01 eV from the valence-band top by a hydrogen-like model.", "At a charge of −1, it has 6 N at 2.31 Å, where Y had 6 N at 2.35 Å.", "In HSE06 some of the charge is in a band at a charge of 0, so that state is left out.", "These further numbers aren't settled. A state at a charge of 0 isn't counted, since some of the charge is in a band. If it is counted, then by HSE06's own states, at 0 and −1, (0/−1) lies 0.24 eV inside the valence band. The energy of so spread a hole depends on the cell. At its one k-point, the perfect crystal's highest filled level lies 0.46 eV below the valence-band top, and the hole gains up to 0.15 eV by exchange with itself.", "The remaining notes are on the crystal's structure and ground state.", "In r²SCAN, a gap as narrow as this crystal's is often half the real one, or less."], "on_the_method": {"known_error": "Only two deep acceptors' levels were checked, which were 0.06 and 0.13 eV deeper than measured."}}, "run_times": {"this_property": ["Our DFT code, r²SCAN single point (12 atoms, 4×4×4 k-mesh): 7 s on 4 vCPUs (Intel Xeon 6975P-C).", "Our DFT code, HSE06 single point with band energies (12 atoms, 5×5×5 k-mesh, bands at 2 k-points): 1.9 min on 16 vCPUs (Intel Xeon).", "Our DFT code, r²SCAN single point with band energies (12 atoms, 135 k-points, bands at 4 k-points): 12 s on 4 vCPUs (Intel Xeon 6975P-C).", "Our DFT code, r²SCAN DFPT Γ-point phonons, permittivity and Born charges with their ground state (12 atoms, 180 k-points, 8×8×8 k-mesh for the density and further k-points of its own for the field's response): 1.9 min on 16 vCPUs (AMD EPYC).", "pydefect, finite-size charge corrections, 10 runs: 2 to 3 s each on 4 vCPUs (AMD EPYC), summing to 28 s.", "Its runs, timed or not, include those on the perfect crystal, and the semilocal search for the defect's structures."]}}